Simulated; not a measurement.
{"formula": "RbCaAlS3", "space_group": "Cmcm", "property": "spin–orbit splittings at the band edges", "method": {"name": "r²SCAN with spin–orbit coupling", "program": "dft", "known_error": "In our tests on 11 semiconductors with no atom heavier than tellurium, r²SCAN's split-off energies were typically 5% under the measured ones (in Carrier and Wei, arXiv:cond-mat/0403409), while its gaps are usually too narrow, and its spin splittings have had only one test against measurement (Sakano et al., arXiv:1205.3005)."}, "notes": ["The bands, and so the gap, were made self-consistent with spin–orbit coupling, with no atom moved.", "The crystal has an inversion, which with time reversal keeps every level twofold, so no band's spins are split.", "The remaining notes are on the crystal's structure and ground state.", "The gap in r²SCAN+rVV10 is typically 20 to 30% too narrow, by our tests."], "structure": {"cell": {"a": 3.926, "b": 14.694, "c": 10.975}, "sites": [["Rb", "4c", 0, 0.2626, 0.25], ["Ca", "4a", 0, 0, 0], ["Al", "4c", 0, 0.5444, 0.25], ["S", "4c", 0, 0.9506, 0.25], ["S", "8f", 0, 0.3781, 0.5786]], "relaxed_in": "r²SCAN+rVV10", "starting_structure": "a calculated one from the Open Quantum Materials Database"}, "values": {"r²SCAN_gap_without_the_coupling_eV": 3.09, "r²SCAN_gap_with_the_coupling_eV": 3.09, "valence_top_at": "Γ", "conduction_bottom_at": "Γ", "valence_spin_splitting_meV": 0, "valence_spin_splitting_coefficient_α_eV_Å": 0, "conduction_spin_splitting_meV": 0, "conduction_spin_splitting_coefficient_α_eV_Å": 0}, "ground_state": {"method": "r²SCAN+rVV10", "program": "dft", "energy_above_hull_meV_per_atom": 75, "magnetic_order": "none"}, "notes_on_the_results": {"notes": ["Without the coupling, neither edge is a threefold level that lies clear of the other bands, so no split-off energy is given."]}, "run_times": {"this_property": ["r²SCAN single point, 2 runs (12 atoms): 10 s (144 k-points) and 11 s (48 k-points) on 4 vCPUs (Intel Xeon).", "r²SCAN single point with band energies (12 atoms, 48 k-points, bands at 66 k-points): 7 s on 16 vCPUs (Intel Xeon).", "r²SCAN single point with band energies (12 atoms, 48 k-points, bands at 11 k-points): 10 s on 4 vCPUs (Intel Xeon).", "r²SCAN+SOC single point with band energies (12 atoms, 48 k-points, with a search for the band edges over many further k-points): 9 s on 16 vCPUs (Intel Xeon).", "Together these used 6.3 vCPU-minutes."]}}